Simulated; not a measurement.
{"formula": "ZnPt3O8", "space_group": "R-3m", "property": "plasma frequency and Fermi velocity", "method": {"name": "r²SCAN+rVV10", "program": "The DFT code and BoltzTraP2 26.3.1", "known_error": "In our tests on 28 metals, its plasma frequencies missed the measured ones by 13% in the median and were mostly too high, most of all in the magnets Fe and FeSn, at 1.7 and 2.6 times the measured."}, "notes": ["BoltzTraP2 interpolated the bands from 489 irreducible k-points. The sums over the Fermi surface are at 300 K, without spin–orbit coupling. The plasma frequency is Drude's, unscreened. All electrons are taken to have one mean free path λ, which isn't calculated. Correlations that make electrons heavier are left out.", "These are the figures of the magnetic order that is given, and can change much with that order.", "The remaining notes are on the crystal's structure and ground state.", "Without a U, r²SCAN+rVV10 can turn an insulating oxide or halide with moments into a metal.", "r²SCAN+rVV10 can give a metal moments that are too large, or that the real one lacks, and can choose the wrong order."], "values": {"plasma_frequency_eV": 1.82, "rms_fermi_velocity_1e5_m_per_s": 2.33, "resistivity_times_mean_free_path_1e-16_ohm_m2": 37.1, "lowest_plasma_frequency_eV": 0.98, "highest_plasma_frequency_eV": 2.12, "resistivity_times_mean_free_path_along_best_axis_1e-16_ohm_m2": 28.3, "resistivity_times_mean_free_path_along_worst_axis_1e-16_ohm_m2": 96.9, "spin_polarisation_of_current_percent": -100}, "structure": {"cell": {"a": 6.211, "c": 12.484}, "sites": [["Zn", "3a", 0, 0, 0], ["Pt", "9e", 0.5, 0, 0], ["O", "6c", 0, 0, 0.2561], ["O", "18h", 0.1599, 0.8401, 0.593]], "relaxed_in": "r²SCAN+rVV10", "starting_structure": "a calculated one from the Alexandria database"}, "ground_state": {"method": "r²SCAN+rVV10", "program": "dft", "energy_above_hull_meV_per_atom": 160, "magnetic_order": "ferromagnetic"}, "notes_on_the_results": {"notes": ["The plasma frequency is 2.12 eV in the ab plane and 0.98 along c, with a root mean square of 1.82.", "The resistivity times λ is 28.3 × 10⁻¹⁶ Ω m² in the ab plane and 96.9 along c, with a harmonic mean of 37.1.", "The mean plasma frequency is 0.00 eV for the majority spin and 1.82 eV for the minority spin, which add in squares. In these sums the two spins have 0.00 and 0.27 states per eV and atom. With one relaxation time, the current's spin polarisation is 100%, in favour of the minority spin."]}, "run_times": {"this_property": ["r²SCAN+rVV10 single point with band energies, 5 runs (12 atoms, 676 k-points, spin-polarised): from 14 s (bands at 77 k-points) to 33 s (bands at 320 k-points) on 16 vCPUs (AMD EPYC), summing to 1.9 min.", "BoltzTraP2, band interpolation and Boltzmann transport, 3 runs (12 atoms, 7 bands): from 4 s (77 irreducible k-points) to 5 s (489 irreducible k-points) on 4 vCPUs (AMD EPYC), summing to 13 s.", "Together these used 32 vCPU-minutes."]}}